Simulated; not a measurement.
{"formula": "NiRhCu", "space_group": "P2_1/m", "property": "Bader charges", "method": {"name": "r²SCAN, with Bader's analysis of the density", "program": "our DFT code", "known_error": "In our tests on over 100 crystals, our DFT code's and VASP's mean charges of an element differed by 0.01 e in the median, and by about 0.3 e at most, in perchlorates, where our DFT code's match a calculation with all the electrons."}, "notes": ["A Bader charge is not an oxidation state: in a salt it's usually smaller, and in an alloy it also counts how the atoms share the space.", "Our own script averages the atoms' charges, and gives any maximum of the density on a bond between two like atoms of a non-metal or metalloid to those atoms.", "Electrons between the atoms, as in an electride, count as an atom's unless the density has a maximum there.", "The remaining notes are on the crystal's structure and ground state.", "r²SCAN can give a metal moments that are too large, or that the real one lacks, and can choose the wrong order."], "values": {"mean_charges_e": {"Ni": 0.13, "Rh": -0.23, "Cu": 0.1}, "mean_basin_volumes_Å3": {"Ni": 10.8, "Rh": 14.4, "Cu": 11.2}}, "structure": {"cell": {"a": 4.419, "b": 2.612, "c": 6.295, "beta": 90.73}, "sites": [["Ni", "2e", 0.0843, 0.25, 0.1648], ["Rh", "2e", 0.4083, 0.25, 0.8322], ["Cu", "2e", 0.7575, 0.25, 0.5065]], "relaxed_in": "r²SCAN", "starting_structure": "a calculated one from the Alexandria database"}, "ground_state": {"method": "r²SCAN", "program": "our DFT code", "energy_above_hull_meV_per_atom": 45, "magnetic_order": "ferromagnetic"}, "run_times": {"this_property": ["Our DFT code, r²SCAN single point with Bader charges (6 atoms, 1,260 k-points, spin-polarised): 50 s on 16 vCPUs (AMD EPYC)."]}}